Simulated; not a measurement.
{"material": "amorphous Hf₀.₈Ga₀.₂O₁.₉ on GaN", "family": "amorphous insulators on GaN and silicon carbide", "design": {"channel": "GaN", "host": "Hf", "guest": "Ga", "share": 0.2, "nitrogen": 0}, "what": "one cell of amorphous Hf₀.₈Ga₀.₂O₁.₉", "formula": "Ga8Hf32O76", "method": "Quenched from the melt with the learned potential PET-MAD, which also gave the vibrations, and relaxed with its cell in r²SCAN (our DFT code). The gap with vibrations is from one snapshot, so its difference from the gap at rest is noisy. A gap is at Γ. It passes over one filled level for every 20 anions, and up to as many empty ones that are spread over fewer than ten atoms. The optical permittivity is from r²SCAN in VASP.", "check_against_measurements": {"summary": "Barriers for holes were compared with 18 photoemission values from three groups, mostly of simple oxides on GaN. A change of insulator within one group's values was 0.63 eV off, against 1.03 eV for predicting no change, but among the metal oxides alone it was hardly better than predicting no change. Barriers for electrons failed the same check (1.6 eV off, no better than no change), and oxynitrides, the interface's own dipole and the other properties are unchecked.", "properties": {"barrier for holes": {"bar": "missed, with an error in a change of 0.63 eV, where 0.5 was allowed and predicting no change gives 1.03", "least_change_taken_as_resolved": "0.65 eV"}}, "failed": {"barrier for electrons": "an error in a change of 1.63 eV, against a bar of 0.50 and 1.60 for predicting no change"}}, "known_limit": "Against 12 measured cases on GaN and SiC, ten of this method's conduction edges were within about 0.8 eV, as often high as low. MgO's was about 3 eV too low, and that of an oxide of Al and Ti 1.5 eV too high. So a change in the barrier for electrons between insulators was no better than predicting none.", "caveats": ["By our own rule, a cell is partly crystallised if its cations' strongest Bragg peak is over half a perfect crystal's. Glassy ones have 0.15 to 0.4 of it, and some lie between.", "The hybrid's gaps of these glasses can miss those of real films by about 2 eV either way. Silica's is 9.9 eV against a measured 8.9 (Afanas'ev and Stesmans, 2000), and MgO's barriers on GaN are 2.3 eV for holes and 0.1 for electrons, against a measured 1.2 and 2.8 (Supardan and colleagues, 2019)."], "quench_ps": 13.8, "partly_crystallised": false, "density_g_cm3": 8.129, "optical_permittivity_zz": 3.912, "gap_ev": {"r2scan": 4.156, "hse06": 5.244, "dielectric_dependent_pbe0": 6.048, "dielectric_dependent_pbe0_with_vibrations": 5.769}, "cations": {"Ga": {"anions_around": 4.75, "median_bond_angstrom": 1.924}, "Hf": {"anions_around": 6.25, "median_bond_angstrom": 2.094}}, "largest_force_left_ev_angstrom": 0.046, "structure_from_learned_potential": {"lattice_angstrom": [[11.534, 0.0, 0.0], [0.0, 11.534, 0.0], [0.0, 0.0, 11.534]], "sites_fractional": [["O", 0.3744, 0.9002, 0.2385], ["O", 0.0604, 0.1694, 0.655], ["O", 0.9828, 0.4403, 0.5311], ["O", 0.228, 0.1746, 0.3095], ["Hf", 0.4245, 0.6974, 0.1039], ["Hf", 0.9003, 0.1832, 0.5849], ["Ga", 0.9629, 0.0413, 0.3802], ["Hf", 0.9961, 0.4805, 0.1761], ["O", 0.2629, 0.6361, 0.1352], ["O", 0.5597, 0.1854, 0.4117], ["O", 0.6259, 0.4559, 0.0464], ["Hf", 0.4764, 0.0835, 0.5614], ["O", 0.4483, 0.9001, 0.5749], ["O", 0.4489, 0.2563, 0.5875], ["Ga", 0.1494, 0.1898, 0.4524], ["Hf", 0.4782, 0.97, 0.1108], ["Ga", 0.1727, 0.6649, 0.7176], ["O", 0.5969, 0.4234, 0.3445], ["O", 0.1275, 0.0156, 0.4453], ["Hf", 0.2829, 0.4612, 0.1904], ["O", 0.5014, 0.7093, 0.3563], ["Hf", 0.5985, 0.3373, 0.5031], ["O", 0.6763, 0.075, 0.8953], ["Hf", 0.4868, 0.4375, 0.9338], ["O", 0.717, 0.4945, 0.5182], ["O", 0.3264, 0.7424, 0.7266], ["Hf", 0.1864, 0.1332, 0.7571], ["O", 0.5708, 0.8432, 0.8093], ["O", 0.9918, 0.2026, 0.4268], ["O", 0.8607, 0.3227, 0.6975], ["O", 0.2154, 0.9525, 0.7939], ["O", 0.2013, 0.5264, 0.6288], ["O", 0.8201, 0.8493, 0.1454], ["Hf", 0.2328, 0.9394, 0.9676], ["O", 0.1312, 0.4723, 0.056], ["O", 0.7867, 0.3493, 0.903], ["O", 0.0666, 0.6416, 0.4305], ["O", 0.7184, 0.2628, 0.1891], ["O", 0.78, 0.8281, 0.6471], ["Hf", 0.6795, 0.9623, 0.7393], ["Hf", 0.7707, 0.9119, 0.4794], ["Hf", 0.4863, 0.6982, 0.7884], ["O", 0.1228, 0.4341, 0.2857], ["Hf", 0.798, 0.975, 0.0075], ["O", 0.3749, 0.4704, 0.7942], ["O", 0.7405, 0.7653, 0.4032], ["O", 0.0331, 0.0336, 0.2345], ["O", 0.2742, 0.8425, 0.4515], ["Hf", 0.7507, 0.5264, 0.9333], ["O", 0.8144, 0.682, 0.9322], ["Hf", 0.8589, 0.7382, 0.7759], ["Hf", 0.7112, 0.2501, 0.7816], ["Hf", 0.4457, 0.8656, 0.3998], ["O", 0.5497, 0.2788, 0.888], ["O", 0.8776, 0.1335, 0.0005], ["O", 0.6934, 0.6267, 0.2023], ["O", 0.8157, 0.8978, 0.8532], ["O", 0.7966, 0.0438, 0.3421], ["Hf", 0.2265, 0.9929, 0.2936], ["Ga", 0.8423, 0.4191, 0.4536], ["O", 0.6304, 0.3615, 0.6781], ["Hf", 0.9598, 0.4666, 0.7046], ["O", 0.8061, 0.5563, 0.7477], ["Hf", 0.2123, 0.4345, 0.8902], ["O", 0.4533, 0.6248, 0.9553], ["O", 0.9908, 0.2861, 0.1228], ["O", 0.2914, 0.5496, 0.3699], ["O", 0.9749, 0.9587, 0.039], ["Hf", 0.4623, 0.5429, 0.3713], ["O", 0.6057, 0.5361, 0.8357], ["O", 0.6436, 0.9989, 0.5613], ["O", 0.2125, 0.0312, 0.1161], ["Hf", 0.8296, 0.2839, 0.0604], ["Hf", 0.3378, 0.3838, 0.636], ["O", 0.9464, 0.8658, 0.3671], ["O", 0.3376, 0.4008, 0.0217], ["Ga", 0.6618, 0.5281, 0.6652], ["O", 0.4499, 0.5433, 0.1922], ["O", 0.4807, 0.1226, 0.2016], ["O", 0.0041, 0.6483, 0.7359], ["O", 0.4087, 0.051, 0.9679], ["Hf", 0.1462, 0.4944, 0.4546], ["Ga", 0.393, 0.1974, 0.3141], ["Hf", 0.697, 0.4628, 0.2112], ["Ga", 0.1421, 0.6528, 0.0317], ["Hf", 0.0492, 0.1168, 0.0791], ["Hf", 0.6544, 0.1115, 0.2733], ["O", 0.8442, 0.4654, 0.0804], ["O", 0.597, 0.9369, 0.3298], ["O", 0.7721, 0.2744, 0.483], ["O", 0.0547, 0.4063, 0.8278], ["Hf", 0.2823, 0.8908, 0.634], ["O", 0.9038, 0.0139, 0.5371], ["O", 0.6576, 0.0193, 0.1161], ["Hf", 0.0944, 0.8058, 0.4417], ["O", 0.8593, 0.454, 0.2989], ["O", 0.784, 0.1151, 0.7032], ["O", 0.1312, 0.7967, 0.6191], ["O", 0.461, 0.464, 0.5299], ["O", 0.5392, 0.0896, 0.7301], ["Ga", 0.5172, 0.1222, 0.885], ["O", 0.5588, 0.8097, 0.1229], ["O", 0.2592, 0.2905, 0.7751], ["O", 0.3048, 0.0718, 0.6352], ["O", 0.3814, 0.0499, 0.4078], ["Hf", 0.6891, 0.7904, 0.2448], ["O", 0.1435, 0.835, 0.2702], ["O", 0.3652, 0.8428, 0.0161], ["Hf", 0.0006, 0.8399, 0.1687], ["O", 0.1377, 0.1176, 0.9268], ["O", 0.2154, 0.3257, 0.516], ["O", 0.5647, 0.6496, 0.6492], ["O", 0.1237, 0.8113, 0.0185], ["O", 0.0098, 0.6542, 0.1423], ["O", 0.188, 0.6088, 0.8776], ["O", 0.3791, 0.3527, 0.2871]]}, "structure_after_r2scan": {"lattice_angstrom": [[11.785, 0.107, 0.117], [0.107, 11.266, 0.167], [0.117, 0.167, 11.521]], "sites_fractional": [["O", 0.3617, 0.9165, 0.2338], ["O", 0.0664, 0.1657, 0.6366], ["O", 0.9874, 0.4305, 0.542], ["O", 0.2214, 0.1687, 0.3128], ["Hf", 0.4234, 0.701, 0.1208], ["Hf", 0.897, 0.1887, 0.5843], ["Ga", 0.9504, 0.0406, 0.3792], ["Hf", 0.0003, 0.4717, 0.1737], ["O", 0.2618, 0.6334, 0.1353], ["O", 0.5818, 0.1832, 0.4267], ["O", 0.6346, 0.4528, 0.0598], ["Hf", 0.4845, 0.0813, 0.5614], ["O", 0.4448, 0.8919, 0.5653], ["O", 0.4643, 0.2573, 0.5981], ["Ga", 0.1403, 0.183, 0.4637], ["Hf", 0.4818, 0.9784, 0.1171], ["Ga", 0.1799, 0.6598, 0.718], ["O", 0.6018, 0.4299, 0.3469], ["O", 0.1098, 0.008, 0.4394], ["Hf", 0.2768, 0.4555, 0.1868], ["O", 0.4633, 0.7051, 0.3189], ["Hf", 0.6071, 0.3422, 0.5079], ["O", 0.671, 0.0767, 0.8931], ["Hf", 0.4906, 0.4443, 0.9593], ["O", 0.7262, 0.5088, 0.518], ["O", 0.3286, 0.7402, 0.727], ["Hf", 0.1875, 0.1349, 0.7467], ["O", 0.5743, 0.8336, 0.8145], ["O", 0.988, 0.2045, 0.4211], ["O", 0.8685, 0.3166, 0.7124], ["O", 0.2233, 0.9554, 0.7918], ["O", 0.2132, 0.5236, 0.6268], ["O", 0.8342, 0.8502, 0.1358], ["Hf", 0.2436, 0.9473, 0.9649], ["O", 0.1388, 0.462, 0.0573], ["O", 0.7886, 0.3609, 0.9084], ["O", 0.0635, 0.6325, 0.4433], ["O", 0.7245, 0.2648, 0.2024], ["O", 0.7811, 0.8114, 0.6515], ["Hf", 0.6745, 0.959, 0.7407], ["Hf", 0.7765, 0.8914, 0.49], ["Hf", 0.4847, 0.6926, 0.7937], ["O", 0.1213, 0.4294, 0.2878], ["Hf", 0.8001, 0.9796, 0.9992], ["O", 0.3818, 0.4663, 0.8016], ["O", 0.7013, 0.7786, 0.3941], ["O", 0.0121, 0.0273, 0.226], ["O", 0.268, 0.8525, 0.4419], ["Hf", 0.7481, 0.5353, 0.9392], ["O", 0.8269, 0.6859, 0.9374], ["Hf", 0.8719, 0.7383, 0.7805], ["Hf", 0.7157, 0.2565, 0.7912], ["Hf", 0.4377, 0.8662, 0.3913], ["O", 0.5552, 0.2848, 0.8924], ["O", 0.8697, 0.1424, 0.9953], ["O", 0.6919, 0.6442, 0.1981], ["O", 0.8172, 0.9038, 0.8452], ["O", 0.784, 0.023, 0.3385], ["Hf", 0.2078, 0.988, 0.288], ["Ga", 0.8518, 0.4322, 0.4593], ["O", 0.6416, 0.3702, 0.6809], ["Hf", 0.9654, 0.4608, 0.7142], ["O", 0.8106, 0.5605, 0.7535], ["Hf", 0.2244, 0.4215, 0.8912], ["O", 0.45, 0.6263, 0.9664], ["O", 0.9856, 0.2875, 0.1201], ["O", 0.2839, 0.547, 0.365], ["O", 0.9775, 0.962, 0.0152], ["Hf", 0.4505, 0.5286, 0.3593], ["O", 0.6057, 0.5425, 0.8481], ["O", 0.6423, 0.9843, 0.5646], ["O", 0.1938, 0.03, 0.1121], ["Hf", 0.8245, 0.2912, 0.067], ["Hf", 0.3475, 0.3856, 0.6389], ["O", 0.9342, 0.853, 0.4056], ["O", 0.3384, 0.3845, 0.0261], ["Ga", 0.6729, 0.5383, 0.6661], ["O", 0.4456, 0.5253, 0.1771], ["O", 0.4862, 0.1406, 0.1986], ["O", 0.0129, 0.6414, 0.7401], ["O", 0.4065, 0.0611, 0.9745], ["Hf", 0.1504, 0.484, 0.457], ["Ga", 0.3814, 0.1929, 0.3113], ["Hf", 0.7088, 0.4788, 0.2207], ["Ga", 0.1507, 0.6485, 0.0252], ["Hf", 0.0415, 0.1177, 0.0665], ["Hf", 0.6516, 0.116, 0.2776], ["O", 0.8463, 0.4728, 0.0857], ["O", 0.5691, 0.9446, 0.3005], ["O", 0.78, 0.2859, 0.4866], ["O", 0.0691, 0.3963, 0.8267], ["Hf", 0.2839, 0.89, 0.6283], ["O", 0.8884, 0.023, 0.537], ["O", 0.6665, 0.0142, 0.1175], ["Hf", 0.0897, 0.8001, 0.4467], ["O", 0.8678, 0.4659, 0.3031], ["O", 0.7673, 0.1228, 0.6959], ["O", 0.1361, 0.7951, 0.6205], ["O", 0.4632, 0.4676, 0.5255], ["O", 0.5237, 0.0689, 0.7362], ["Ga", 0.5131, 0.1287, 0.882], ["O", 0.5584, 0.8138, 0.1143], ["O", 0.2706, 0.2834, 0.7732], ["O", 0.3022, 0.0735, 0.6235], ["O", 0.3946, 0.0584, 0.4109], ["Hf", 0.69, 0.8182, 0.2291], ["O", 0.1251, 0.8296, 0.2697], ["O", 0.366, 0.8451, 0.0224], ["Hf", 0.0079, 0.8365, 0.1436], ["O", 0.1387, 0.1266, 0.9192], ["O", 0.2227, 0.3176, 0.5207], ["O", 0.5615, 0.6471, 0.6521], ["O", 0.1331, 0.8126, 0.0092], ["O", 0.0165, 0.6495, 0.128], ["O", 0.195, 0.6007, 0.8762], ["O", 0.3762, 0.3532, 0.2999]]}, "run_times": ["r²SCAN and HSE06 on the channel's crystal in our DFT code (4 atoms): 11 s on 16 vCPUs (Intel Xeon).", "melt, quench and vibrations of the glass with PET-MAD, 6 runs (116 atoms): 2,748 to 3,529 s each on 4 vCPUs (AMD EPYC).", "r²SCAN relaxation of the glass in our DFT code, 6 runs (116 atoms): 183 to 1,103 s each on 16 vCPUs (AMD EPYC).", "levels of the glass in our DFT code, once with HSE06 and twice with dielectric-dependent PBE0, 6 runs (116 atoms): 951 to 1,694 s each on 16 vCPUs (AMD EPYC).", "melt and quench of the insulator on the channel with PET-MAD, 10 runs (293 atoms): 785 to 4,242 s each on 16 vCPUs (AMD EPYC, Intel Xeon).", "r²SCAN relaxation of the stack in our DFT code, 10 runs (383 atoms): 478 to 972 s each on 16 vCPUs (AMD EPYC)."]}